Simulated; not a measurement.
{"formula": "V5Cr5P6", "space_group": "Amm2", "property": "orbital make-up of the electronic states", "method": {"name": "r²SCAN, with Löwdin's projections of the states", "program": "our DFT code", "known_error": "In our tests on 61 crystals, our DFT code and VASP agreed within 0.05 eV on a centre and 1 point on a share nine times in ten, but another choice of orbitals often changes a share by 10 to 60% of itself, and typically moves a centre by 0.1 eV, or by 0.3 for an early metal's d and 0.7 for a metal's p."}, "notes": ["Our DFT code projects the states on free atoms' orbitals, made orthogonal by Löwdin's method, and our own script averages over energy, so counts and shares are approximate.", "A shell's centre is the mean energy of the middle 80% of its filled states, over all its element's atoms, and its marks are the means around their 10% and 90% points. Its count includes its share of the bonds, so a formally empty shell has one too.", "Energies are from the Fermi level, and states are counted down to −17 eV. A shell may have gaps between its marks, so its centre is a mean and needn't be a level. Weight in a distant band can pull a mark far out, and the centre too.", "Densities of states are of both spins, and are converged to about 5%, except beside narrow peaks and in dips. Those at the Fermi level are averaged over about 0.1 eV, so beside a steep edge they take in its tail.", "The rest of the states lies in shells that aren't named, such as most elements' outer s, or in no orbital, as between the atoms. Most metals' empty p shells aren't projected on, so their neighbours' counts and shares take in part of that weight.", "The remaining notes are on the crystal's structure and ground state.", "r²SCAN puts the magnetic metals Cr, Fe and Co too low in energy beside many of their compounds, so one that has been made can seem unstable, most of all where that element is among its competing phases.", "r²SCAN can give a metal moments that are too large, or that the real one lacks, and can choose the wrong order."], "caution": "The crystal's structure or ground state is in some doubt; see the notes after the results.", "values": {"filled_shells": {"V 3d": {"electrons_per_atom": 4.1, "centre_eV": -2.15, "lower_mark_eV": -5.9, "upper_mark_eV": -0.3}, "Cr 3d": {"electrons_per_atom": 5.4, "centre_eV": -2.57, "lower_mark_eV": -6.6, "upper_mark_eV": -0.5}, "P 3p": {"electrons_per_atom": 3.6, "centre_eV": -5.46, "lower_mark_eV": -7.6, "upper_mark_eV": -3.3}}, "states_at_the_fermi_level_per_eV_per_atom": 0.63, "mean_states_per_eV_per_atom_in_ranges_from_the_fermi_level": {"−1.5 to 0 eV": 0.78, "−0.3 to 0 eV": 0.72, "0 to 0.3 eV": 0.7, "0 to 1.5 eV": 0.88}, "shares_at_the_fermi_level_percent": {"V 3d": 48, "Cr 3d": 43, "P 3p": 4, "the rest": 5}, "states_at_the_fermi_level_per_eV_per_atom_of_its_element": {"V 3d": 0.96, "Cr 3d": 0.87, "P 3p": 0.07}}, "structure": {"cell": {"a": 4.796, "b": 11.786, "c": 6.801}, "sites": [["V", "2a", 0, 0, 0], ["V", "4d", 0, 0.127, 0.3831], ["V", "4e", 0.5, 0.1266, 0.1309], ["Cr", "2b", 0.5, 0, 0.511], ["Cr", "8f", 0.2509, 0.1662, 0.7546], ["P", "2a", 0, 0, 0.6445], ["P", "2b", 0.5, 0, 0.8678], ["P", "4d", 0, 0.1947, 0.0605], ["P", "4e", 0.5, 0.1947, 0.4512]], "relaxed_in": "r²SCAN", "starting_structure": "a calculated one from the Alexandria database"}, "ground_state": {"method": "r²SCAN", "program": "our DFT code", "energy_above_hull_meV_per_atom": 94, "magnetic_order": "ferromagnetic", "kind_of_order_is_decided_in_this_method": false}, "notes_on_the_results": {"notes": ["Within 1.5 eV of the Fermi level the density of states, per eV and atom and averaged over about 0.1 eV, is highest (1.28) at +1.25 eV. Within 1.5 eV of the Fermi level it is lowest (0.62) at −1.30 eV.", "The remaining notes are on the crystal's structure and ground state.", "The magnetic order is undecided, since the lowest states are too close to rank with confidence."]}, "run_times": {"this_property": ["Our DFT code, r²SCAN single point with density of states (16 atoms, 288 k-points, 1,694-point k-mesh for the density of states, spin-polarised): 2.1 min on 16 vCPUs (AMD EPYC)."]}}